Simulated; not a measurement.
{"formula": "V3O5", "space_group": "P-1", "property": "orbital make-up of the electronic states", "method": {"name": "r²SCAN+U (U = 1 eV on V), with Löwdin's projections of the states", "program": "our DFT code", "known_error": "In our tests on eleven compounds of Cr to Ni, VASP's U, which acts on other orbitals than our DFT code's, gave the d states 1 to 9 points more of the valence edge, in one made the lowest empty state another band's, and moved the d states' centre up by up to 0.4 eV and the anion's p down by up to 0.6 in the five where those were compared, while another choice of orbitals often changes a share by 10 to 60% of itself."}, "notes": ["Our DFT code projects the states on free atoms' orbitals, made orthogonal by Löwdin's method, and our own script averages over energy, so counts and shares are approximate.", "A shell's centre is the mean energy of the middle 80% of its filled states, over all its element's atoms, and its marks are the means around their 10% and 90% points. Its count includes its share of the bonds, so a formally empty shell has one too.", "What a shell has below the lowest energy that is counted, as in the 2s bands of N, O and F, is left out, so its count can be short.", "Energies are from the valence-band top, and states are counted down to −12 eV. A shell may have gaps between its marks, so its centre is a mean and needn't be a level. Weight in a distant band can pull a mark far out, and the centre too.", "The U lowers the filled states of the shell that it acts on and raises the empty ones, so these figures depend on its size.", "The shares of the highest filled and the lowest empty state are means over any states that are degenerate with them. Those within 0.3 eV can differ, since a flatter band nearby can outweigh that state.", "The rest of the states lies in shells that aren't named, such as most elements' outer s, or in no orbital, as between the atoms. Most metals' empty p shells aren't projected on, so their neighbours' counts and shares take in part of that weight.", "The remaining notes are on the crystal's structure and ground state.", "In our tests on oxides, the gap in r²SCAN with a U missed measured ones by 0.5 eV on average, and was about as often too wide as too narrow.", "r²SCAN+U can choose the wrong magnetic order, or give one to a crystal that really has none.", "With a U, an order of the d orbitals can distort a crystal far more than it really does."], "caution": "The crystal's structure or ground state is in some doubt; see the notes after the results.", "values": {"filled_shells": {"V 3d": {"electrons_per_atom": 3.0, "centre_eV": -3.09, "lower_mark_eV": -6.5, "upper_mark_eV": -0.3}, "O 2p": {"electrons_per_atom": 5.0, "centre_eV": -4.72, "lower_mark_eV": -6.6, "upper_mark_eV": -2.8}}, "shares_within_0.3_eV_of_the_valence_band_top_percent": {"V 3d": 79, "O 2p": 20, "the rest": 2}, "shares_within_0.3_eV_of_the_conduction_band_bottom_percent": {"V 3d": 86, "O 2p": 12, "the rest": 2}, "shares_of_the_highest_filled_state_percent": {"V 3d": 75, "O 2p": 24, "the rest": 2}, "shares_of_the_lowest_empty_state_percent": {"V 3d": 88, "O 2p": 9, "the rest": 2}, "other_spins_edge_below_the_valence_band_top_eV": 2.46, "other_spins_edge_above_the_conduction_band_bottom_eV": 0.9, "top_and_bottom_have_opposite_spins": false}, "structure": {"cell": {"a": 5.086, "b": 5.62, "c": 6.948, "alpha": 108.93, "beta": 90.8, "gamma": 116.69}, "sites": [["V", "1a", 0, 0, 0], ["V", "1b", 0, 0, 0.5], ["V", "2i", 0.3618, 0.733, 0.2758], ["V", "2i", 0.3721, 0.738, 0.7768], ["O", "2i", 0.0502, 0.3957, 0.1647], ["O", "2i", 0.1925, 0.9921, 0.2485], ["O", "2i", 0.2674, 0.8334, 0.5515], ["O", "2i", 0.3471, 0.3728, 0.6613], ["O", "2i", 0.4168, 0.1532, 0.939]], "relaxed_in": "r²SCAN+U (U = 1 eV on V)", "starting_structure": "a calculated one from the Open Quantum Materials Database"}, "ground_state": {"method": "r²SCAN+U", "program": "our DFT code", "energy_above_hull_meV_per_atom": 0, "magnetic_order": "ferromagnetic"}, "notes_on_the_results": {"notes": ["The remaining notes are on the crystal's structure and ground state.", "The crystal's relaxation began in space group P2_1/c with 32 atoms in the primitive cell, and didn't keep that symmetry.", "The electrons with a U may settle in several states, and this is the lowest that a search found in this cell."]}, "run_times": {"this_property": ["Our DFT code, r²SCAN+U single point with density of states (64 atoms, 60 k-points, 324-point k-mesh for the density of states, spin-polarised): 23 min on 16 vCPUs (AMD EPYC)."]}}